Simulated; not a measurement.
{"formula": "NiTiO3", "space_group": "P1", "property": "orbital make-up of the electronic states", "method": {"name": "r²SCAN+U (U = 2.4 eV on Ni and 1.4 eV on Ti), with Löwdin's projections of the states", "program": "our DFT code", "known_error": "In our tests on eleven compounds of Cr to Ni, VASP's U, which acts on other orbitals than our DFT code's, gave the d states 1 to 9 points more of the valence edge, in one made the lowest empty state another band's, and moved the d states' centre up by up to 0.4 eV and the anion's p down by up to 0.6 in the five where those were compared, while another choice of orbitals often changes a share by 10 to 60% of itself."}, "notes": ["Our DFT code projects the states on free atoms' orbitals, made orthogonal by Löwdin's method, and our own script averages over energy, so counts and shares are approximate.", "A shell's centre is the mean energy of the middle 80% of its filled states, over all its element's atoms, and its marks are the means around their 10% and 90% points. Its count includes its share of the bonds, so a formally empty shell has one too.", "What a shell has below the lowest energy that is counted, as in the 2s bands of N, O and F, is left out, so its count can be short.", "Energies are from the valence-band top, and states are counted down to −12 eV. A shell may have gaps between its marks, so its centre is a mean and needn't be a level. Weight in a distant band can pull a mark far out, and the centre too.", "The U lowers the filled states of the shell that it acts on and raises the empty ones, so these figures depend on its size.", "The shares of the highest filled and the lowest empty state are means over any states that are degenerate with them. Those within 0.3 eV can differ, since a flatter band nearby can outweigh that state.", "The rest of the states lies in shells that aren't named, such as most elements' outer s, or in no orbital, as between the atoms. Most metals' empty p shells aren't projected on, so their neighbours' counts and shares take in part of that weight.", "The remaining notes are on the crystal's structure and ground state.", "In our tests on oxides of divalent Mn or Ni, the gap in r²SCAN with a U was mostly too narrow, by up to 1.8 eV.", "r²SCAN+U can choose the wrong magnetic order, or give one to a crystal that really has none."], "caution": "The crystal's structure or ground state is in some doubt; see the notes after the results.", "structure": {"cell": {"a": 5.029, "b": 5.443, "c": 12.514, "alpha": 93.11, "beta": 90.22, "gamma": 117.32}, "sites": [["Ni", "1a", 0, 0, 0], ["Ni", "1a", 0.0042, 0.0003, 0.5001], ["Ni", "1a", 0.3437, 0.674, 0.6665], ["Ni", "1a", 0.6013, 0.2026, 0.0984], ["Ni", "1a", 0.6712, 0.3358, 0.33], ["Ni", "1a", 0.9374, 0.8776, 0.765], ["Ti", "1a", 0.2712, 0.5496, 0.9297], ["Ti", "1a", 0.2888, 0.5493, 0.4393], ["Ti", "1a", 0.3326, 0.6531, 0.1654], ["Ti", "1a", 0.6344, 0.2155, 0.5973], ["Ti", "1a", 0.6564, 0.3224, 0.8331], ["Ti", "1a", 0.9469, 0.8902, 0.2668], ["O", "1a", 0.0111, 0.6952, 0.9], ["O", "1a", 0.0513, 0.3818, 0.0715], ["O", "1a", 0.125, 0.6103, 0.2994], ["O", "1a", 0.1589, 0.9284, 0.1404], ["O", "1a", 0.2265, 0.1659, 0.3579], ["O", "1a", 0.28, 0.8314, 0.5239], ["O", "1a", 0.3618, 0.3728, 0.5619], ["O", "1a", 0.3821, 0.0587, 0.7346], ["O", "1a", 0.4411, 0.271, 0.9592], ["O", "1a", 0.4935, 0.6026, 0.8071], ["O", "1a", 0.5501, 0.8196, 0.0302], ["O", "1a", 0.5973, 0.5128, 0.1959], ["O", "1a", 0.6843, 0.0292, 0.2325], ["O", "1a", 0.6874, 0.7033, 0.3975], ["O", "1a", 0.7742, 0.9524, 0.6333], ["O", "1a", 0.8425, 0.2877, 0.469], ["O", "1a", 0.8912, 0.4944, 0.6949], ["O", "1a", 0.9235, 0.1824, 0.8672]], "relaxed_in": "r²SCAN+U (U = 2.4 eV on Ni and 1.4 eV on Ti)", "starting_structure": "a calculated one from the Alexandria database"}, "values": {"filled_shells": {"Ni 3d": {"electrons_per_atom": 8.2, "centre_eV": -2.81, "lower_mark_eV": -5.4, "upper_mark_eV": -1.0}, "Ti 3d": {"electrons_per_atom": 1.9, "centre_eV": -3.79, "lower_mark_eV": -5.6, "upper_mark_eV": -1.4}, "O 2p": {"electrons_per_atom": 5.0, "centre_eV": -3.21, "lower_mark_eV": -5.5, "upper_mark_eV": -1.0}}, "shares_within_0.3_eV_of_the_valence_band_top_percent": {"O 2p": 63, "Ni 3d": 31, "Ti 3d": 4, "the rest": 2}, "shares_within_0.3_eV_of_the_conduction_band_bottom_percent": {"Ti 3d": 75, "Ni 3d": 14, "O 2p": 8, "the rest": 3}, "shares_of_the_highest_filled_state_percent": {"O 2p": 67, "Ni 3d": 28, "Ti 3d": 3, "the rest": 2}, "shares_of_the_lowest_empty_state_percent": {"Ti 3d": 69, "Ni 3d": 24, "O 2p": 5, "the rest": 2}}, "ground_state": {"method": "r²SCAN+U", "program": "our DFT code", "energy_above_hull_meV_per_atom": 16, "magnetic_order": "ferrimagnetic", "kind_of_order_is_decided_in_this_method": false}, "notes_on_the_results": {"notes": ["The remaining notes are on the crystal's structure and ground state.", "The crystal lies 16 meV per atom above another structure of this formula, a measured one (COD 9007389) in space group R-3.", "The magnetic order is undecided, since the lowest states are too close to rank with confidence. Its opposed Ni moments are equal, as in an antiferromagnet, and it counts as ferrimagnetic only because no symmetry relates their sites."]}, "run_times": {"this_property": ["Our DFT code, r²SCAN+U single point with density of states (30 atoms, 90 k-points, 780-point k-mesh for the density of states, spin-polarised): 9.7 min on 16 vCPUs (AMD EPYC)."]}}